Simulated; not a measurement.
{"formula": "BaZrSb2", "space_group": "R-3m", "property": "band gap", "method": {"name": "HSE06, without phonons or spin–orbit coupling, but for the values that name the coupling", "program": "dft", "known_error": "In our tests HSE06 closed several narrow gaps, of up to 0.3 eV, and an optical one of 0.75 eV. A zero can also be false where the real crystal has a lower symmetry."}, "values": {"band_gap_eV": 0.0, "band_gap_with_spin_orbit_eV": 0.0}, "structure": {"cell": {"a": 4.353, "c": 23.535}, "sites": [["Ba", "3a", 0, 0, 0], ["Zr", "3b", 0, 0, 0.5], ["Sb", "6c", 0, 0, 0.2342]], "relaxed_in": "r²SCAN+rVV10", "starting_structure": "a calculated one from the Alexandria database"}, "ground_state": {"method": "r²SCAN+rVV10", "program": "dft", "energy_above_hull_meV_per_atom": 14, "band_gap_eV": 0.0, "band_gap_with_spin_orbit_eV": 0.0, "magnetic_order": "none"}, "notes_on_the_results": {"notes": ["When HSE06 is made self-consistent with spin–orbit coupling, there is still no gap."]}, "run_times": {"this_property": ["HSE06 single point with band energies (4 atoms, 108 k-points, bands at 1 k-point): 12 s on 16 vCPUs (AMD EPYC).", "r²SCAN+SOC single point with band energies (4 atoms, 256 k-points, with a search for the band edges over many further k-points): 6 s on 16 vCPUs (AMD EPYC).", "HSE06+SOC single point with band energies (4 atoms, 108 k-points, bands at 1 k-point): 63 s on 16 vCPUs (AMD EPYC).", "r²SCAN single point, 2 runs (4 atoms): 4 s (81 k-points) and 17 s (2,025 k-points) on 4 vCPUs (AMD EPYC).", "r²SCAN single point with band energies (4 atoms, 392 k-points, bands at 180 k-points): 17 s on 4 vCPUs (AMD EPYC).", "Together these used 24 vCPU-minutes."]}}